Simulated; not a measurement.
{"material": "amorphous SiO₂/largely crystalline HfO₂ with an oxide layer of 75% Zr and 25% Ca", "family": "dipole layers between amorphous silica and largely crystalline hafnia", "design": {"dopant": "Zr", "codopant": "Ca", "share": 25}, "added_cations_1e14_per_cm2": {"Ca": 1.81, "Zr": 5.44}, "method": "Learned potentials made this structure. NEP89 quenched the two films, and PET-MAD relaxed them, and then, with every mass set to 25 u, melted the middle of the stack at 5000 K, held it at 3200 K for 4.5 ps, cooled it to 1400 K in 9 ps and then to 100 K, and relaxed it. r²SCAN at 500 eV (PAW, Γ point, dipole correction) then relaxed it for up to 12 steps, towards 0.12 eV/Å. Atoms tagged 0 stayed where the potentials put them, and those tagged 2 moved as one body. The undoped stacks' and crystalline oxides' values were calculated beforehand in the DFT code, with the same PAW files. A threshold shift is the vacuum step of a blank, which is the same stack with a layer of HfO₂, less this stack's.", "check_against_measurements": "This method missed its check: for six elements, differences between mean shifts were 0.32 V off, where 0.25 was allowed and predicting no change gives 0.44. That supports a large change's direction, and not its size. The other quantities are unchecked. No measured shift was compared for Ca. No measured shift was compared for Zr.", "limits": "There is no silicon channel, gate metal or fixed charge, and the layer was put at the interface by hand. The potentials have no explicit long-range electrostatics. PET-MAD's energies favour large dipoles more than r²SCAN's do, so it probably exaggerates differences between layers. The slab's free faces can set its gap. The melt's height is fixed by an assumed volume for each oxide, which the added thickness mostly repeats.", "note": "This is one small glass. Its step scatters from glass to glass by 0.6 to 1.2 V, depending on the layer, so only the mean of many is a prediction. A state's shares are as the DFT code divides it among the atoms, and another division would give other shares.", "zero_of_the_shifts": "The blank only adds HfO₂ to HfO₂, which should shift nothing, yet its vacuum step lies 0.26 ± 0.05 V from that of the stack with no layer, for an unknown cause. So the zero of these shifts is unsure by about that much, and those from the blank were mostly more negative than the measured ones.", "threshold_shift_of_all_cells_V": {"mean": -0.308, "standard_error": 0.065, "cells": 126, "mean_from_the_stack_with_no_layer": -0.053}, "r2SCAN": {"vacuum_step_hafnia_less_silica_eV": -1.182, "slab_gap_eV": 3.649, "highest_filled_state_shares": {"O": 0.93, "Si": 0.04, "Hf": 0.0, "Ca": 0.01, "Zr": 0.01}, "lowest_empty_state_shares": {"O": 0.34, "Si": 0.01, "Hf": 0.08, "Ca": 0.01, "Zr": 0.56}, "threshold_shift_V": -0.201, "largest_force_left_eV_per_angstrom": 0.06, "dopants": {"Ca": {"effective_coordination_number": 5.42, "oxygen_bond_angstrom": 2.378, "share_of_its_oxygens_on_Si": 0.5, "share_of_its_oxygens_on_Hf": 0.5}, "Zr": {"effective_coordination_number": 5.47, "oxygen_bond_angstrom": 2.089, "share_of_its_oxygens_on_Si": 0.5, "share_of_its_oxygens_on_Hf": 0.38}}, "Si_O_Si_bridges": 40, "oxygens_on_one_Si": 16, "O_O_bonds": 0}, "structure_from_the_learned_potentials": {"cell_angstrom": [10.5, 10.5, 29.0], "elements": "O O O O O O O O Si O Si O O O Si O Si O O Si O Si O O Si Si Si O O O Si O O O Si O Si O O O Si O O O O O O O O Si Si Si Si O Si O O O O Si O O Si O Si O Si O O O Si Si Hf O O Hf Hf O O O O Hf O O O O O Hf O Hf O O O O Hf O O Hf O Hf O Hf O O O O O O Hf O O O O Hf Hf Hf O Hf O O Hf O O O Hf O Hf O O O Hf Hf O O Hf O Hf O O O Hf O Hf O Ca O Zr O O O Zr O O O O O Zr O O Zr Zr O O Zr Ca O", "tags": "0010101011011011001010000001111001010101011010001010001011110011101010112121222212122121111211212112121222112222121121221121221221221121111212111111111111111111111111", "positions_angstrom": [[5.346, 7.885, 5.473], [6.791, 5.822, 5.874], [6.761, 10.402, 10.426], [0.037, 2.566, 6.689], [9.632, 8.009, 13.758], [3.437, 4.273, 8.108], [8.091, 3.632, 12.181], [1.665, 0.792, 5.721], [2.427, 8.504, 10.141], [8.115, 2.017, 10.275], [1.586, 2.216, 6.483], [7.195, 4.573, 9.835], [1.575, 9.84, 9.748], [2.336, 8.826, 7.22], [7.918, 0.574, 9.48], [1.664, 3.624, 9.797], [7.77, 0.373, 6.322], [4.191, 5.452, 5.85], [6.841, 4.146, 20.216], [1.474, 7.513, 7.696], [5.856, 2.707, 11.39], [8.383, 5.905, 6.143], [7.542, 0.557, 7.918], [5.347, 9.317, 7.67], [9.937, 8.491, 5.933], [5.214, 8.133, 8.784], [2.143, 9.734, 5.858], [1.221, 5.9, 11.361], [5.377, 8.85, 12.317], [3.957, 8.569, 9.671], [0.18, 10.232, 10.457], [5.153, 6.782, 7.869], [8.458, 3.424, 8.009], [3.768, 3.748, 12.471], [2.932, 2.97, 8.923], [3.933, 1.081, 12.365], [5.375, 6.476, 6.272], [7.845, 8.547, 11.971], [8.534, 5.994, 7.768], [2.549, 8.493, 11.774], [9.028, 3.075, 6.511], [10.399, 8.964, 11.484], [9.818, 4.799, 9.843], [8.937, 9.77, 6.023], [0.31, 3.646, 12.146], [9.098, 7.178, 5.397], [3.725, 9.862, 5.418], [1.899, 6.135, 6.916], [9.335, 10.294, 9.536], [8.52, 4.809, 8.879], [6.53, 8.968, 11.149], [2.922, 4.879, 6.677], [5.168, 9.394, 6.041], [10.449, 7.977, 7.388], [7.867, 9.009, 16.32], [0.84, 8.941, 5.154], [6.374, 7.946, 9.894], [0.33, 1.125, 11.194], [8.714, 7.58, 16.187], [3.673, 4.623, 13.869], [6.382, 10.398, 5.608], [2.355, 1.893, 7.87], [9.227, 9.066, 12.595], [3.856, 2.32, 10.042], [7.216, 3.338, 10.893], [8.192, 1.866, 5.814], [4.283, 2.478, 11.616], [2.261, 3.598, 5.886], [1.754, 7.317, 9.265], [8.988, 4.465, 5.659], [0.705, 4.549, 10.755], [8.835, 6.864, 14.707], [3.998, 2.416, 23.42], [1.049, 0.499, 16.57], [2.709, 4.169, 23.79], [5.56, 4.198, 18.561], [1.333, 4.168, 22.321], [0.21, 9.418, 22.024], [7.99, 5.911, 21.83], [7.985, 9.413, 21.829], [6.844, 7.759, 20.148], [3.995, 9.416, 23.421], [1.302, 7.95, 16.414], [5.464, 5.917, 22.023], [5.149, 7.666, 23.842], [4.168, 4.19, 20.061], [2.737, 9.416, 21.838], [8.168, 2.361, 19.61], [1.647, 7.703, 20.128], [5.655, 7.644, 14.014], [9.794, 9.486, 18.274], [7.955, 7.665, 23.782], [1.794, 2.313, 18.259], [4.282, 9.009, 17.81], [1.332, 7.669, 22.322], [9.367, 7.404, 19.457], [2.704, 0.666, 23.792], [5.512, 7.562, 18.528], [1.628, 4.094, 20.146], [4.0, 5.916, 23.418], [9.313, 4.374, 19.453], [6.584, 4.167, 22.316], [1.849, 9.508, 18.338], [10.395, 7.669, 23.846], [5.151, 4.166, 23.843], [2.707, 7.669, 23.794], [3.934, 3.688, 15.165], [6.818, 5.907, 18.202], [9.243, 9.416, 23.413], [2.74, 5.92, 21.837], [0.213, 2.418, 22.024], [5.459, 9.418, 22.026], [4.292, 5.933, 18.166], [9.245, 2.417, 23.414], [3.148, 2.394, 19.763], [0.393, 0.663, 18.63], [5.146, 0.667, 23.845], [2.889, 5.903, 19.712], [7.953, 0.669, 23.778], [10.394, 0.667, 23.842], [0.561, 7.831, 18.298], [7.174, 9.123, 17.853], [7.956, 4.169, 23.791], [6.85, 2.636, 18.136], [6.576, 0.668, 22.313], [7.987, 2.425, 21.83], [8.266, 9.476, 19.683], [0.216, 5.919, 22.029], [10.398, 4.165, 23.844], [1.668, 0.684, 20.246], [1.33, 0.668, 22.32], [9.245, 5.915, 23.416], [4.187, 0.66, 19.686], [9.601, 2.374, 14.268], [6.579, 7.668, 22.312], [4.196, 7.644, 20.052], [3.186, 9.436, 19.804], [3.899, 8.707, 14.612], [6.946, 0.581, 20.014], [2.738, 2.414, 21.839], [8.113, 5.925, 19.756], [5.461, 2.418, 22.025], [0.497, 3.962, 18.377], [9.407, 0.665, 20.066], [5.507, 0.737, 17.806], [6.529, 8.822, 15.403], [2.764, 2.415, 16.228], [1.594, 9.907, 14.187], [3.747, 0.696, 16.147], [9.835, 5.62, 14.646], [2.626, 9.427, 16.296], [9.719, 2.289, 18.188], [2.119, 5.124, 13.976], [7.373, 6.626, 14.096], [4.212, 2.81, 17.912], [9.206, 0.098, 13.102], [9.447, 2.164, 12.256], [4.595, 5.97, 13.827], [0.989, 3.907, 16.412], [0.52, 3.961, 14.452], [3.271, 9.859, 13.078], [1.3, 5.88, 18.358], [8.806, 10.239, 15.851], [10.463, 0.599, 14.912], [1.249, 7.048, 13.132], [1.583, 2.148, 14.564]]}, "structure_after_r2SCAN": {"cell_angstrom": [10.5, 10.5, 29.0], "elements": "O O O O O O O O Si O Si O O O Si O Si O O Si O Si O O Si Si Si O O O Si O O O Si O Si O O O Si O O O O O O O O Si Si Si Si O Si O O O O Si O O Si O Si O Si O O O Si Si Hf O O Hf Hf O O O O Hf O O O O O Hf O Hf O O O O Hf O O Hf O Hf O Hf O O O O O O Hf O O O O Hf Hf Hf O Hf O O Hf O O O Hf O Hf O O O Hf Hf O O Hf O Hf O O O Hf O Hf O Ca O Zr O O O Zr O O O O O Zr O O Zr Zr O O Zr Ca O", "tags": "0010101011011011001010000001111001010101011010001010001011110011101010112121222212122121111211212112121222112222121121221121221221221121111212111111111111111111111111", "positions_angstrom": [[5.346, 7.885, 5.473], [6.791, 5.822, 5.874], [7.322, 10.294, 10.49], [0.037, 2.566, 6.689], [9.963, 7.805, 13.55], [3.437, 4.273, 8.108], [8.063, 3.365, 12.256], [1.665, 0.792, 5.721], [2.463, 8.417, 10.165], [8.412, 2.021, 10.176], [1.586, 2.216, 6.483], [7.272, 4.53, 9.912], [1.769, 9.83, 9.754], [2.336, 8.826, 7.22], [8.212, 0.595, 9.374], [1.683, 3.628, 9.797], [7.77, 0.373, 6.322], [4.191, 5.452, 5.85], [7.469, 3.851, 19.968], [1.474, 7.513, 7.696], [6.057, 2.32, 11.004], [8.383, 5.905, 6.143], [7.542, 0.557, 7.918], [5.347, 9.317, 7.67], [9.937, 8.491, 5.933], [5.214, 8.133, 8.784], [2.143, 9.734, 5.858], [1.248, 5.858, 11.438], [5.565, 8.815, 12.155], [4.001, 8.462, 9.726], [0.319, 10.235, 10.309], [5.153, 6.782, 7.869], [8.458, 3.424, 8.009], [4.258, 3.639, 12.311], [2.932, 2.97, 8.923], [4.154, 0.94, 12.236], [5.375, 6.476, 6.272], [7.914, 8.301, 12.095], [8.534, 5.994, 7.768], [2.61, 8.373, 11.779], [9.028, 3.075, 6.511], [10.304, 8.906, 11.141], [9.85, 4.819, 9.818], [8.937, 9.77, 6.023], [0.351, 3.564, 12.093], [9.098, 7.178, 5.397], [3.725, 9.862, 5.418], [1.899, 6.135, 6.916], [9.687, 10.469, 9.163], [8.52, 4.809, 8.879], [6.784, 8.897, 11.069], [2.922, 4.879, 6.677], [5.168, 9.394, 6.041], [10.449, 7.977, 7.388], [8.389, 8.806, 16.134], [0.84, 8.941, 5.154], [6.495, 7.982, 9.776], [0.427, 1.036, 11.205], [9.216, 7.379, 16.014], [4.162, 4.475, 13.724], [6.382, 10.398, 5.608], [2.355, 1.893, 7.87], [9.409, 8.892, 12.48], [3.861, 2.248, 9.973], [7.368, 3.187, 10.835], [8.192, 1.866, 5.814], [4.516, 2.304, 11.453], [2.261, 3.598, 5.886], [1.742, 7.288, 9.264], [8.988, 4.465, 5.659], [0.72, 4.549, 10.753], [9.259, 6.632, 14.55], [4.681, 2.122, 23.187], [1.585, 0.272, 16.384], [3.392, 3.875, 23.557], [6.181, 3.904, 18.299], [2.016, 3.874, 22.087], [0.893, 9.124, 21.79], [8.673, 5.617, 21.596], [8.668, 9.119, 21.596], [7.483, 7.462, 19.909], [4.678, 9.122, 23.187], [1.847, 7.659, 16.169], [6.146, 5.623, 21.789], [5.832, 7.372, 23.608], [4.815, 3.892, 19.808], [3.42, 9.122, 21.604], [8.782, 2.084, 19.375], [2.296, 7.42, 19.894], [6.163, 7.502, 13.788], [10.401, 9.192, 18.098], [8.638, 7.37, 23.548], [2.401, 2.043, 18.038], [4.859, 8.713, 17.55], [2.015, 7.375, 22.089], [10.001, 7.058, 19.188], [3.387, 0.372, 23.558], [6.113, 7.279, 18.283], [2.279, 3.804, 19.923], [4.683, 5.622, 23.185], [9.926, 4.091, 19.232], [7.267, 3.873, 22.082], [2.438, 9.225, 18.108], [11.078, 7.374, 23.612], [5.834, 3.872, 23.609], [3.39, 7.375, 23.56], [4.444, 3.497, 14.984], [7.42, 5.619, 17.953], [9.926, 9.122, 23.18], [3.423, 5.626, 21.603], [0.896, 2.124, 21.791], [6.142, 9.124, 21.792], [4.897, 5.651, 17.922], [9.928, 2.123, 23.18], [3.786, 2.104, 19.516], [0.991, 0.38, 18.436], [5.829, 0.373, 23.611], [3.529, 5.613, 19.476], [8.636, 0.375, 23.544], [11.076, 0.373, 23.608], [1.17, 7.529, 18.082], [7.712, 8.88, 17.658], [8.639, 3.875, 23.557], [7.457, 2.332, 17.902], [7.259, 0.374, 22.079], [8.67, 2.131, 21.596], [8.865, 9.207, 19.469], [0.899, 5.625, 21.796], [11.081, 3.871, 23.61], [2.327, 0.392, 20.012], [2.013, 0.374, 22.087], [9.928, 5.621, 23.182], [4.818, 0.372, 19.391], [10.007, 2.179, 14.25], [7.262, 7.374, 22.078], [4.838, 7.365, 19.815], [3.812, 9.154, 19.553], [4.364, 8.457, 14.438], [7.573, 0.298, 19.812], [3.421, 2.12, 21.605], [8.711, 5.637, 19.516], [6.144, 2.124, 21.791], [1.105, 3.689, 18.186], [10.025, 0.392, 19.863], [6.078, 0.471, 17.476], [7.07, 8.672, 15.168], [3.284, 2.178, 15.999], [2.004, 9.648, 14.09], [4.244, 0.449, 15.828], [10.346, 5.46, 14.507], [3.154, 9.174, 16.092], [10.329, 2.008, 17.985], [2.589, 4.902, 13.827], [7.774, 6.324, 14.052], [4.811, 2.524, 17.636], [9.423, -0.11, 13.075], [9.556, 2.023, 12.303], [5.064, 5.833, 13.651], [1.514, 3.65, 16.216], [0.975, 3.741, 14.275], [3.66, 9.669, 12.94], [1.939, 5.592, 18.141], [9.331, 10.052, 15.764], [10.945, 0.388, 14.772], [1.65, 6.889, 13.319], [2.041, 1.934, 14.337]]}, "run_times": ["melt and quench of 2 cells with the learned potential PET-MAD, 64 runs (166 atoms): 1,982 to 6,646 s each on 4 vCPUs (AMD EPYC, Intel Xeon).", "r²SCAN relaxation, 126 runs (166 atoms): 110 to 870 s each on 16 vCPUs (AMD EPYC, Intel Xeon).", "HSE06 single point, 4 runs (166 atoms): 451 to 991 s each on 16 vCPUs (AMD EPYC, Intel Xeon)."]}